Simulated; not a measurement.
{"material": "amorphous Si₀.₇Y₀.₃O₁.₁₃N₀.₄₈ on GaN", "family": "amorphous insulators on GaN and silicon carbide", "design": {"channel": "GaN", "host": "Si", "guest": "Y", "share": 0.3, "nitrogen": 0.3}, "what": "one periodic stack of amorphous Si₀.₇Y₀.₃O₁.₁₃N₀.₄₈ and GaN(0001), with two interfaces", "formula": "Ga120Y14H18N146O57Si33", "method": "Quenched from the melt with the learned potential PET-MAD, and partly relaxed in r²SCAN with the channel's inner planes held. The barriers use this stack's line-up, HSE06 edges for the channel, and dielectric-dependent PBE0 edges for the vibrating glass. The channel is two mirrored halves, whose backs are capped with hydrogen and face each other across a gap.", "check_against_measurements": {"summary": "Barriers for holes were compared with 18 photoemission values from three groups, mostly of simple oxides on GaN. A change of insulator within one group's values was 0.63 eV off, against 1.03 eV for predicting no change, but among the metal oxides alone it was hardly better than predicting no change. Barriers for electrons failed the same check (1.6 eV off, no better than no change), and oxynitrides, the interface's own dipole and the other properties are unchecked.", "properties": {"barrier for holes": {"bar": "missed, with an error in a change of 0.63 eV, where 0.5 was allowed and predicting no change gives 1.03", "least_change_taken_as_resolved": "0.65 eV"}}, "failed": {"barrier for electrons": "an error in a change of 1.63 eV, against a bar of 0.50 and 1.60 for predicting no change"}}, "known_limit": "Against 12 measured cases on GaN and SiC, ten of this method's conduction edges were within about 0.8 eV, as often high as low. MgO's was about 3 eV too low, and that of an oxide of Al and Ti 1.5 eV too high. So a change in the barrier for electrons between insulators was no better than predicting none.", "caveats": ["By our own rule, a cell is partly crystallised if its cations' strongest Bragg peak is over half a perfect crystal's. Glassy ones have 0.15 to 0.4 of it, and some lie between.", "The hybrid's gaps of these glasses can miss those of real films by about 2 eV either way. Silica's is 9.9 eV against a measured 8.9 (Afanas'ev and Stesmans, 2000), and MgO's barriers on GaN are 2.3 eV for holes and 0.1 for electrons, against a measured 1.2 and 2.8 (Supardan and colleagues, 2019)."], "against_photoemission": "This very pair wasn't compared. In the check's SiO₂ on GaN, the barrier for holes is within 0.1 eV of the median of 2 series of measurements (whose values span 1.2 eV). Nitrogen moves the valence edge, and this design may miss by another amount.", "quench_ps": 13.8, "partly_crystallised": false, "strongest_bragg_peak_of_the_cations": 0.225, "barriers_ev": {"electrons": 2.876, "holes": 0.223}, "r2scan_gap_at_one_k_point_ev": 1.185, "largest_force_left_ev_angstrom": 0.226, "structure_from_learned_potential": {"lattice_angstrom": [[9.567, 5.524, 0.0], [-9.567, 5.524, 0.0], [0.0, 0.0, 47.085]], "sites_fractional": [["Ga", 0.9989, 0.5079, 0.598], ["Ga", 0.1596, 0.8289, 0.5958], ["Ga", 0.9973, 0.9986, 0.5886], ["Ga", 0.1675, 0.3357, 0.5966], ["Ga", 0.3351, 0.6717, 0.5958], ["Ga", 0.3329, 0.161, 0.5974], ["Ga", 0.4927, 0.4911, 0.5995], ["Ga", 0.6711, 0.8314, 0.595], ["Ga", 0.5108, 0.9976, 0.5961], ["Ga", 0.6641, 0.3298, 0.5944], ["Ga", 0.8172, 0.6534, 0.5992], ["Ga", 0.8383, 0.1728, 0.5925], ["N", 0.1659, 0.6686, 0.5821], ["N", 0.3354, 0.9938, 0.5849], ["N", 0.1666, 0.1657, 0.582], ["N", 0.3345, 0.5029, 0.5833], ["N", 0.5055, 0.8328, 0.5814], ["N", 0.4934, 0.3271, 0.5819], ["N", 0.6587, 0.6582, 0.5835], ["N", 0.834, 0.0014, 0.5795], ["N", 0.6661, 0.165, 0.5812], ["N", 0.8318, 0.4991, 0.582], ["N", 0.99, 0.8257, 0.5829], ["N", 0.0057, 0.3437, 0.5831], ["Ga", 0.1664, 0.6662, 0.5409], ["Ga", 0.3341, 0.9995, 0.5416], ["Ga", 0.1685, 0.1685, 0.5402], ["Ga", 0.335, 0.5011, 0.5416], ["Ga", 0.5006, 0.8331, 0.5405], ["Ga", 0.4991, 0.3333, 0.5411], ["Ga", 0.6654, 0.6643, 0.5417], ["Ga", 0.8319, 0.9997, 0.5389], ["Ga", 0.6658, 0.1665, 0.5401], ["Ga", 0.8338, 0.5003, 0.5411], ["Ga", 0.9979, 0.8298, 0.5404], ["Ga", 0.0021, 0.3364, 0.5411], ["N", 0.0, 0.5, 0.5271], ["N", 0.1667, 0.8333, 0.5271], ["N", 0.0, 0.0, 0.5271], ["N", 0.1667, 0.3333, 0.5271], ["N", 0.3333, 0.6667, 0.5271], ["N", 0.3333, 0.1667, 0.5271], ["N", 0.5, 0.5, 0.5271], ["N", 0.6667, 0.8333, 0.5271], ["N", 0.5, 0.0, 0.5271], ["N", 0.6667, 0.3333, 0.5271], ["N", 0.8333, 0.6667, 0.5271], ["N", 0.8333, 0.1667, 0.5271], ["Ga", 0.0, 0.5, 0.4856], ["Ga", 0.1667, 0.8333, 0.4856], ["Ga", 0.0, 0.0, 0.4856], ["Ga", 0.1667, 0.3333, 0.4856], ["Ga", 0.3333, 0.6667, 0.4856], ["Ga", 0.3333, 0.1667, 0.4856], ["Ga", 0.5, 0.5, 0.4856], ["Ga", 0.6667, 0.8333, 0.4856], ["Ga", 0.5, 0.0, 0.4856], ["Ga", 0.6667, 0.3333, 0.4856], ["Ga", 0.8333, 0.6667, 0.4856], ["Ga", 0.8333, 0.1667, 0.4856], ["N", 0.1667, 0.6667, 0.472], ["N", 0.3333, 1.0, 0.472], ["N", 0.1667, 0.1667, 0.472], ["N", 0.3333, 0.5, 0.472], ["N", 0.5, 0.8333, 0.472], ["N", 0.5, 0.3333, 0.472], ["N", 0.6667, 0.6667, 0.472], ["N", 0.8333, 1.0, 0.472], ["N", 0.6667, 0.1667, 0.472], ["N", 0.8333, 0.5, 0.472], ["N", 0.0, 0.8333, 0.472], ["N", 1.0, 0.3333, 0.472], ["Ga", 0.1667, 0.6667, 0.4304], ["Ga", 0.3333, 1.0, 0.4304], ["Ga", 0.1667, 0.1667, 0.4304], ["Ga", 0.3333, 0.5, 0.4304], ["Ga", 0.5, 0.8333, 0.4304], ["Ga", 0.5, 0.3333, 0.4304], ["Ga", 0.6667, 0.6667, 0.4304], ["Ga", 0.8333, 1.0, 0.4304], ["Ga", 0.6667, 0.1667, 0.4304], ["Ga", 0.8333, 0.5, 0.4304], ["Ga", 0.0, 0.8333, 0.4304], ["Ga", 1.0, 0.3333, 0.4304], ["N", 0.0, 0.5, 0.4168], ["N", 0.1667, 0.8333, 0.4168], ["N", 0.0, 0.0, 0.4168], ["N", 0.1667, 0.3333, 0.4168], ["N", 0.3333, 0.6667, 0.4168], ["N", 0.3333, 0.1667, 0.4168], ["N", 0.5, 0.5, 0.4168], ["N", 0.6667, 0.8333, 0.4168], ["N", 0.5, 0.0, 0.4168], ["N", 0.6667, 0.3333, 0.4168], ["N", 0.8333, 0.6667, 0.4168], ["N", 0.8333, 0.1667, 0.4168], ["Ga", 0.0, 0.5, 0.3753], ["Ga", 0.1667, 0.8333, 0.3753], ["Ga", 0.0, 0.0, 0.3753], ["Ga", 0.1667, 0.3333, 0.3753], ["Ga", 0.3333, 0.6667, 0.3753], ["Ga", 0.3333, 0.1667, 0.3753], ["Ga", 0.5, 0.5, 0.3753], ["Ga", 0.6667, 0.8333, 0.3753], ["Ga", 0.5, 0.0, 0.3753], ["Ga", 0.6667, 0.3333, 0.3753], ["Ga", 0.8333, 0.6667, 0.3753], ["Ga", 0.8333, 0.1667, 0.3753], ["N", 0.1667, 0.6667, 0.3617], ["N", 0.3333, 1.0, 0.3617], ["N", 0.1667, 0.1667, 0.3617], ["N", 0.3333, 0.5, 0.3617], ["N", 0.5, 0.8333, 0.3617], ["N", 0.5, 0.3333, 0.3617], ["N", 0.6667, 0.6667, 0.3617], ["N", 0.8333, 1.0, 0.3617], ["N", 0.6667, 0.1667, 0.3617], ["N", 0.8333, 0.5, 0.3617], ["N", 0.0, 0.8333, 0.3617], ["N", 1.0, 0.3333, 0.3617], ["H", 0.3333, 1.0, 0.34], ["H", 0.1667, 0.1667, 0.34], ["H", 0.3333, 0.5, 0.34], ["H", 0.5, 0.8333, 0.34], ["H", 0.6667, 0.6667, 0.34], ["H", 0.6667, 0.1667, 0.34], ["H", 0.8333, 0.5, 0.34], ["H", 0.0, 0.8333, 0.34], ["H", 1.0, 0.3333, 0.34], ["Ga", 0.0025, 0.5078, 0.0015], ["Ga", 0.166, 0.8321, 0.002], ["Ga", 0.0057, 0.9981, 0.0014], ["Ga", 0.1634, 0.3297, 0.9984], ["Ga", 0.3337, 0.6677, 0.0028], ["Ga", 0.3367, 0.1776, 0.0025], ["Ga", 0.5064, 0.5053, 0.9974], ["Ga", 0.6563, 0.8438, 0.9972], ["Ga", 0.4944, 0.0099, 0.9994], ["Ga", 0.6747, 0.3417, 0.9999], ["Ga", 0.8307, 0.6717, 0.0021], ["Ga", 0.8339, 0.1707, 0.0076], ["N", 0.1681, 0.6684, 0.0157], ["N", 0.3285, 0.0053, 0.0141], ["N", 0.1655, 0.1685, 0.0147], ["N", 0.3325, 0.4967, 0.0124], ["N", 0.4951, 0.842, 0.014], ["N", 0.508, 0.3403, 0.0137], ["N", 0.6637, 0.6787, 0.0126], ["N", 0.8343, 0.0018, 0.0121], ["N", 0.667, 0.1707, 0.0143], ["N", 0.8358, 0.5049, 0.0144], ["N", 0.0006, 0.8316, 0.0154], ["N", 0.0012, 0.3385, 0.0135], ["Ga", 0.1671, 0.6672, 0.0563], ["Ga", 0.3327, 0.0004, 0.0555], ["Ga", 0.1666, 0.1671, 0.0557], ["Ga", 0.3336, 0.4987, 0.0545], ["Ga", 0.5, 0.8348, 0.0552], ["Ga", 0.5017, 0.3352, 0.0552], ["Ga", 0.6652, 0.6679, 0.0544], ["Ga", 0.833, 0.9976, 0.0555], ["Ga", 0.6646, 0.167, 0.0561], ["Ga", 0.8335, 0.5004, 0.0556], ["Ga", 0.0003, 0.8326, 0.0561], ["Ga", 0.0027, 0.3359, 0.0559], ["N", 0.0, 0.5, 0.0688], ["N", 0.1667, 0.8333, 0.0688], ["N", 0.0, 0.0, 0.0688], ["N", 0.1667, 0.3333, 0.0688], ["N", 0.3333, 0.6667, 0.0688], ["N", 0.3333, 0.1667, 0.0688], ["N", 0.5, 0.5, 0.0688], ["N", 0.6667, 0.8333, 0.0688], ["N", 0.5, 0.0, 0.0688], ["N", 0.6667, 0.3333, 0.0688], ["N", 0.8333, 0.6667, 0.0688], ["N", 0.8333, 0.1667, 0.0688], ["Ga", 0.0, 0.5, 0.1103], ["Ga", 0.1667, 0.8333, 0.1103], ["Ga", 0.0, 0.0, 0.1103], ["Ga", 0.1667, 0.3333, 0.1103], ["Ga", 0.3333, 0.6667, 0.1103], ["Ga", 0.3333, 0.1667, 0.1103], ["Ga", 0.5, 0.5, 0.1103], ["Ga", 0.6667, 0.8333, 0.1103], ["Ga", 0.5, 0.0, 0.1103], ["Ga", 0.6667, 0.3333, 0.1103], ["Ga", 0.8333, 0.6667, 0.1103], ["Ga", 0.8333, 0.1667, 0.1103], ["N", 0.1667, 0.6667, 0.1239], ["N", 0.3333, 1.0, 0.1239], ["N", 0.1667, 0.1667, 0.1239], ["N", 0.3333, 0.5, 0.1239], ["N", 0.5, 0.8333, 0.1239], ["N", 0.5, 0.3333, 0.1239], ["N", 0.6667, 0.6667, 0.1239], ["N", 0.8333, 1.0, 0.1239], ["N", 0.6667, 0.1667, 0.1239], ["N", 0.8333, 0.5, 0.1239], ["N", 0.0, 0.8333, 0.1239], ["N", 1.0, 0.3333, 0.1239], ["Ga", 0.1667, 0.6667, 0.1655], ["Ga", 0.3333, 1.0, 0.1655], ["Ga", 0.1667, 0.1667, 0.1655], ["Ga", 0.3333, 0.5, 0.1655], ["Ga", 0.5, 0.8333, 0.1655], ["Ga", 0.5, 0.3333, 0.1655], ["Ga", 0.6667, 0.6667, 0.1655], ["Ga", 0.8333, 1.0, 0.1655], ["Ga", 0.6667, 0.1667, 0.1655], ["Ga", 0.8333, 0.5, 0.1655], ["Ga", 0.0, 0.8333, 0.1655], ["Ga", 1.0, 0.3333, 0.1655], ["N", 0.0, 0.5, 0.1791], ["N", 0.1667, 0.8333, 0.1791], ["N", 0.0, 0.0, 0.1791], ["N", 0.1667, 0.3333, 0.1791], ["N", 0.3333, 0.6667, 0.1791], ["N", 0.3333, 0.1667, 0.1791], ["N", 0.5, 0.5, 0.1791], ["N", 0.6667, 0.8333, 0.1791], ["N", 0.5, 0.0, 0.1791], ["N", 0.6667, 0.3333, 0.1791], ["N", 0.8333, 0.6667, 0.1791], ["N", 0.8333, 0.1667, 0.1791], ["Ga", 0.0, 0.5, 0.2206], ["Ga", 0.1667, 0.8333, 0.2206], ["Ga", 0.0, 0.0, 0.2206], ["Ga", 0.1667, 0.3333, 0.2206], ["Ga", 0.3333, 0.6667, 0.2206], ["Ga", 0.3333, 0.1667, 0.2206], ["Ga", 0.5, 0.5, 0.2206], ["Ga", 0.6667, 0.8333, 0.2206], ["Ga", 0.5, 0.0, 0.2206], ["Ga", 0.6667, 0.3333, 0.2206], ["Ga", 0.8333, 0.6667, 0.2206], ["Ga", 0.8333, 0.1667, 0.2206], ["N", 0.1667, 0.6667, 0.2342], ["N", 0.3333, 1.0, 0.2342], ["N", 0.1667, 0.1667, 0.2342], ["N", 0.3333, 0.5, 0.2342], ["N", 0.5, 0.8333, 0.2342], ["N", 0.5, 0.3333, 0.2342], ["N", 0.6667, 0.6667, 0.2342], ["N", 0.8333, 1.0, 0.2342], ["N", 0.6667, 0.1667, 0.2342], ["N", 0.8333, 0.5, 0.2342], ["N", 0.0, 0.8333, 0.2342], ["N", 1.0, 0.3333, 0.2342], ["H", 0.3333, 1.0, 0.2559], ["H", 0.1667, 0.1667, 0.2559], ["H", 0.3333, 0.5, 0.2559], ["H", 0.5, 0.8333, 0.2559], ["H", 0.6667, 0.6667, 0.2559], ["H", 0.6667, 0.1667, 0.2559], ["H", 0.8333, 0.5, 0.2559], ["H", 0.0, 0.8333, 0.2559], ["H", 1.0, 0.3333, 0.2559], ["O", 0.478, 0.8019, 0.6814], ["O", 0.5372, 0.7207, 0.884], ["O", 0.6833, 0.6478, 0.7177], ["O", 0.32, 0.6656, 0.9632], ["Si", 0.9931, 0.4841, 0.8477], ["O", 0.6635, 0.3312, 0.6326], ["O", 0.2232, 0.9095, 0.9007], ["O", 0.2745, 0.9149, 0.7751], ["N", 0.7795, 0.0265, 0.679], ["N", 0.8386, 0.6943, 0.7674], ["N", 0.6955, 0.1384, 0.9247], ["Y", 0.2075, 0.1634, 0.8348], ["Si", 0.1439, 0.2749, 0.928], ["O", 0.4533, 0.8748, 0.9177], ["Si", 0.7391, 0.013, 0.6448], ["N", 0.295, 0.1411, 0.6376], ["Si", 0.8007, 0.6533, 0.9319], ["Y", 0.0991, 0.3195, 0.7088], ["N", 0.1724, 0.1823, 0.7322], ["Si", 0.4322, 0.3452, 0.9415], ["O", 0.6287, 0.4668, 0.7618], ["Si", 0.6463, 0.4496, 0.6495], ["O", 0.4102, 0.1771, 0.7925], ["O", 0.5059, 0.5461, 0.8359], ["Si", 0.0589, 0.3506, 0.8771], ["N", 0.6896, 0.022, 0.7294], ["O", 0.1524, 0.4947, 0.8555], ["O", 0.0177, 0.573, 0.6354], ["N", 0.8901, 0.6138, 0.9104], ["O", 0.037, 0.9747, 0.774], ["O", 0.776, 0.8827, 0.7598], ["O", 0.3505, 0.8338, 0.8657], ["O", 0.2032, 0.3363, 0.6345], ["O", 0.6874, 0.9915, 0.8426], ["O", 0.8327, 0.6544, 0.9643], ["N", 0.1928, 0.6621, 0.914], ["O", 0.7287, 0.8707, 0.6321], ["Si", 0.5712, 0.9804, 0.9411], ["Y", 0.9203, 0.4348, 0.9224], ["Y", 0.1989, 0.0108, 0.9386], ["O", 0.3163, 0.3643, 0.923], ["Si", 0.8297, 0.3684, 0.7322], ["O", 0.9352, 0.4047, 0.8182], ["O", 0.3311, 0.7275, 0.7531], ["Si", 0.7068, 0.789, 0.8866], ["N", 0.9081, 0.3699, 0.8746], ["O", 0.5555, 0.7868, 0.8075], ["N", 0.8879, 0.2939, 0.7084], ["N", 0.4871, 0.4403, 0.6397], ["Si", 0.4134, 0.993, 0.8496], ["Y", 0.855, 0.9775, 0.9378], ["O", 0.3355, 0.2078, 0.9631], ["O", 0.7117, 0.3405, 0.9608], ["O", 0.6139, 0.1469, 0.6868], ["O", 0.1045, 0.2658, 0.9619], ["Y", 0.0563, 0.3626, 0.7876], ["Si", 0.7777, 0.0356, 0.7579], ["Si", 0.4283, 0.8487, 0.654], ["Si", 0.6006, 0.2087, 0.9408], ["Si", 0.096, 0.1383, 0.7647], ["Si", 0.5723, 0.2538, 0.7021], ["Si", 0.3633, 0.0195, 0.7997], ["N", 0.0769, 0.3618, 0.9122], ["O", 0.0996, 0.8433, 0.636], ["N", 0.494, 0.0569, 0.9606], ["Si", 0.3138, 0.5801, 0.7644], ["N", 0.4155, 0.2065, 0.7162], ["N", 0.0464, 0.2102, 0.8606], ["O", 0.8454, 0.159, 0.6302], ["Si", 0.4925, 0.2595, 0.8814], ["O", 0.3408, 0.9296, 0.6593], ["O", 0.5687, 0.9781, 0.6357], ["N", 0.4717, 0.9745, 0.8167], ["O", 0.6313, 0.3985, 0.6829], ["N", 0.7965, 0.6171, 0.6405], ["Si", 0.9959, 0.0654, 0.881], ["Si", 0.91, 0.8543, 0.7556], ["Si", 0.7444, 0.5804, 0.739], ["O", 0.7242, 0.5487, 0.8199], ["O", 0.8554, 0.5296, 0.7293], ["Si", 0.071, 0.8415, 0.7055], ["O", 0.3472, 0.239, 0.87], ["Y", 0.4067, 0.3094, 0.7588], ["O", 0.0433, 0.5356, 0.9626], ["O", 0.2638, 0.281, 0.6821], ["N", 0.6311, 0.8837, 0.9581], ["O", 0.7179, 0.0523, 0.788], ["Si", 0.7434, 0.1286, 0.7002], ["O", 0.0097, 0.9595, 0.9637], ["O", 0.3413, 0.7216, 0.6326], ["O", 0.4448, 0.5543, 0.7614], ["O", 0.2793, 0.9967, 0.8324], ["O", 0.1537, 0.801, 0.7284], ["N", 0.1876, 0.2472, 0.7908], ["Y", 0.6305, 0.6481, 0.7894], ["Y", 0.7357, 0.1344, 0.8754], ["Y", 0.3868, 0.653, 0.8393], ["N", 0.5194, 0.5007, 0.9579], ["Si", 0.6131, 0.9535, 0.8125], ["O", 0.0436, 0.9726, 0.862], ["Si", 0.2567, 0.1559, 0.7046], ["O", 0.6132, 0.4197, 0.8707], ["N", 0.1703, 0.9954, 0.6874], ["Si", 0.2067, 0.767, 0.758], ["Y", 0.483, 0.6617, 0.9317], ["O", 0.2681, 0.5563, 0.7984], ["N", 0.0762, 0.1062, 0.9147], ["O", 0.9573, 0.8701, 0.7224], ["O", 0.0877, 0.6471, 0.7769], ["Si", 0.3034, 0.8179, 0.9002], ["Si", 0.6426, 0.5437, 0.8486], ["O", 0.1811, 0.4551, 0.7464], ["Y", 0.0068, 0.7668, 0.876], ["N", 0.7257, 0.7437, 0.9213], ["Si", 0.2314, 0.984, 0.6545], ["O", 0.6601, 0.2832, 0.7319], ["O", 0.1837, 0.8137, 0.9622], ["Y", 0.6556, 0.8262, 0.7035], ["O", 0.8787, 0.3636, 0.7645], ["N", 0.5074, 0.2679, 0.92], ["O", 0.9983, 0.714, 0.6829], ["N", 0.8182, 0.9669, 0.8893], ["N", 0.5205, 0.1272, 0.8703], ["O", 0.0118, 0.636, 0.8445], ["Si", 0.3196, 0.3045, 0.648], ["O", 0.7519, 0.7004, 0.8643], ["Si", 0.967, 0.6726, 0.6495], ["Si", 0.1853, 0.6725, 0.9494], ["Y", 0.875, 0.5331, 0.7898], ["O", 0.95, 0.152, 0.7601]]}, "structure_after_r2scan": {"lattice_angstrom": [[9.567, 5.524, 0.0], [-9.567, 5.524, 0.0], [0.0, 0.0, 47.085]], "sites_fractional": [["Ga", 0.9975, 0.5066, 0.5978], ["Ga", 0.1573, 0.8277, 0.5958], ["Ga", 0.9963, 0.997, 0.5893], ["Ga", 0.1665, 0.3339, 0.5958], ["Ga", 0.3337, 0.6698, 0.5958], ["Ga", 0.3318, 0.1606, 0.5974], ["Ga", 0.4907, 0.4896, 0.5995], ["Ga", 0.6695, 0.8303, 0.5953], ["Ga", 0.5087, 0.996, 0.5966], ["Ga", 0.6629, 0.3288, 0.5945], ["Ga", 0.8161, 0.6522, 0.5986], ["Ga", 0.8361, 0.1697, 0.5938], ["N", 0.1651, 0.6679, 0.5821], ["N", 0.3337, 0.9926, 0.5847], ["N", 0.1653, 0.1638, 0.5817], ["N", 0.3336, 0.502, 0.5829], ["N", 0.5042, 0.832, 0.5815], ["N", 0.4926, 0.3264, 0.5818], ["N", 0.6573, 0.6573, 0.5834], ["N", 0.8332, 0.0001, 0.5799], ["N", 0.665, 0.1634, 0.5816], ["N", 0.8306, 0.4974, 0.5817], ["N", 0.9886, 0.8242, 0.5824], ["N", 0.0027, 0.3408, 0.5833], ["Ga", 0.1664, 0.6662, 0.541], ["Ga", 0.3341, 0.9994, 0.5418], ["Ga", 0.1681, 0.1679, 0.5403], ["Ga", 0.335, 0.5011, 0.5416], ["Ga", 0.5005, 0.8332, 0.5407], ["Ga", 0.499, 0.3332, 0.5412], ["Ga", 0.665, 0.6643, 0.5417], ["Ga", 0.8321, 0.9998, 0.5393], ["Ga", 0.6657, 0.1663, 0.5406], ["Ga", 0.8336, 0.5001, 0.541], ["Ga", 0.9977, 0.83, 0.5404], ["Ga", 0.0012, 0.3358, 0.5414], ["N", 0.0, 0.5, 0.5271], ["N", 0.1667, 0.8333, 0.5271], ["N", 0.0, 0.0, 0.5271], ["N", 0.1667, 0.3333, 0.5271], ["N", 0.3333, 0.6667, 0.5271], ["N", 0.3333, 0.1667, 0.5271], ["N", 0.5, 0.5, 0.5271], ["N", 0.6667, 0.8333, 0.5271], ["N", 0.5, 0.0, 0.5271], ["N", 0.6667, 0.3333, 0.5271], ["N", 0.8333, 0.6667, 0.5271], ["N", 0.8333, 0.1667, 0.5271], ["Ga", 0.0, 0.5, 0.4856], ["Ga", 0.1667, 0.8333, 0.4856], ["Ga", 0.0, 0.0, 0.4856], ["Ga", 0.1667, 0.3333, 0.4856], ["Ga", 0.3333, 0.6667, 0.4856], ["Ga", 0.3333, 0.1667, 0.4856], ["Ga", 0.5, 0.5, 0.4856], ["Ga", 0.6667, 0.8333, 0.4856], ["Ga", 0.5, 0.0, 0.4856], ["Ga", 0.6667, 0.3333, 0.4856], ["Ga", 0.8333, 0.6667, 0.4856], ["Ga", 0.8333, 0.1667, 0.4856], ["N", 0.1667, 0.6667, 0.472], ["N", 0.3333, 1.0, 0.472], ["N", 0.1667, 0.1667, 0.472], ["N", 0.3333, 0.5, 0.472], ["N", 0.5, 0.8333, 0.472], ["N", 0.5, 0.3333, 0.472], ["N", 0.6667, 0.6667, 0.472], ["N", 0.8333, 1.0, 0.472], ["N", 0.6667, 0.1667, 0.472], ["N", 0.8333, 0.5, 0.472], ["N", 0.0, 0.8333, 0.472], ["N", 1.0, 0.3333, 0.472], ["Ga", 0.1667, 0.6667, 0.4304], ["Ga", 0.3333, 1.0, 0.4304], ["Ga", 0.1667, 0.1667, 0.4304], ["Ga", 0.3333, 0.5, 0.4304], ["Ga", 0.5, 0.8333, 0.4304], ["Ga", 0.5, 0.3333, 0.4304], ["Ga", 0.6667, 0.6667, 0.4304], ["Ga", 0.8333, 1.0, 0.4304], ["Ga", 0.6667, 0.1667, 0.4304], ["Ga", 0.8333, 0.5, 0.4304], ["Ga", 0.0, 0.8333, 0.4304], ["Ga", 1.0, 0.3333, 0.4304], ["N", 0.0, 0.5, 0.4168], ["N", 0.1667, 0.8333, 0.4168], ["N", 0.0, 0.0, 0.4168], ["N", 0.1667, 0.3333, 0.4168], ["N", 0.3333, 0.6667, 0.4168], ["N", 0.3333, 0.1667, 0.4168], ["N", 0.5, 0.5, 0.4168], ["N", 0.6667, 0.8333, 0.4168], ["N", 0.5, 0.0, 0.4168], ["N", 0.6667, 0.3333, 0.4168], ["N", 0.8333, 0.6667, 0.4168], ["N", 0.8333, 0.1667, 0.4168], ["Ga", 0.0, 0.5, 0.3753], ["Ga", 0.1667, 0.8333, 0.3753], ["Ga", 0.0, 0.0, 0.3753], ["Ga", 0.1667, 0.3333, 0.3753], ["Ga", 0.3333, 0.6667, 0.3753], ["Ga", 0.3333, 0.1667, 0.3753], ["Ga", 0.5, 0.5, 0.3753], ["Ga", 0.6667, 0.8333, 0.3753], ["Ga", 0.5, 0.0, 0.3753], ["Ga", 0.6667, 0.3333, 0.3753], ["Ga", 0.8333, 0.6667, 0.3753], ["Ga", 0.8333, 0.1667, 0.3753], ["N", 0.1667, 0.6667, 0.3617], ["N", 0.3333, 1.0, 0.3617], ["N", 0.1667, 0.1667, 0.3617], ["N", 0.3333, 0.5, 0.3617], ["N", 0.5, 0.8333, 0.3617], ["N", 0.5, 0.3333, 0.3617], ["N", 0.6667, 0.6667, 0.3617], ["N", 0.8333, 1.0, 0.3617], ["N", 0.6667, 0.1667, 0.3617], ["N", 0.8333, 0.5, 0.3617], ["N", 0.0, 0.8333, 0.3617], ["N", 1.0, 0.3333, 0.3617], ["H", 0.3333, 1.0, 0.34], ["H", 0.1667, 0.1667, 0.34], ["H", 0.3333, 0.5, 0.34], ["H", 0.5, 0.8333, 0.34], ["H", 0.6667, 0.6667, 0.34], ["H", 0.6667, 0.1667, 0.34], ["H", 0.8333, 0.5, 0.34], ["H", 0.0, 0.8333, 0.34], ["H", 1.0, 0.3333, 0.34], ["Ga", 0.0047, 0.5062, 0.0001], ["Ga", 0.1669, 0.8311, 0.0007], ["Ga", 0.0139, 0.001, 0.002], ["Ga", 0.1629, 0.328, 0.9989], ["Ga", 0.3363, 0.6665, 0.0023], ["Ga", 0.338, 0.1781, 0.003], ["Ga", 0.5141, 0.506, 0.9965], ["Ga", 0.6629, 0.8486, 0.9973], ["Ga", 0.4961, 0.0085, 0.9977], ["Ga", 0.674, 0.3381, 0.9998], ["Ga", 0.8338, 0.6781, 0.0006], ["Ga", 0.8331, 0.1625, 0.004], ["N", 0.1698, 0.6669, 0.015], ["N", 0.3305, 0.0045, 0.0134], ["N", 0.1703, 0.1716, 0.0157], ["N", 0.3371, 0.4956, 0.0114], ["N", 0.4968, 0.8413, 0.0134], ["N", 0.5106, 0.341, 0.0139], ["N", 0.6637, 0.6777, 0.0129], ["N", 0.8412, 0.0004, 0.0134], ["N", 0.6688, 0.1685, 0.0135], ["N", 0.8373, 0.5078, 0.0123], ["N", 0.0035, 0.8301, 0.0156], ["N", 0.9984, 0.3354, 0.0131], ["Ga", 0.167, 0.6671, 0.0557], ["Ga", 0.3328, 0.0, 0.0549], ["Ga", 0.167, 0.1674, 0.0561], ["Ga", 0.3345, 0.4984, 0.054], ["Ga", 0.5002, 0.8351, 0.0548], ["Ga", 0.502, 0.3355, 0.0551], ["Ga", 0.6651, 0.6679, 0.0543], ["Ga", 0.834, 0.9984, 0.0553], ["Ga", 0.6656, 0.1665, 0.0553], ["Ga", 0.834, 0.5015, 0.0545], ["Ga", 0.0004, 0.8322, 0.056], ["Ga", 0.0008, 0.3346, 0.0553], ["N", 0.0, 0.5, 0.0688], ["N", 0.1667, 0.8333, 0.0688], ["N", 0.0, 0.0, 0.0688], ["N", 0.1667, 0.3333, 0.0688], ["N", 0.3333, 0.6667, 0.0688], ["N", 0.3333, 0.1667, 0.0688], ["N", 0.5, 0.5, 0.0688], ["N", 0.6667, 0.8333, 0.0688], ["N", 0.5, 0.0, 0.0688], ["N", 0.6667, 0.3333, 0.0688], ["N", 0.8333, 0.6667, 0.0688], ["N", 0.8333, 0.1667, 0.0688], ["Ga", 0.0, 0.5, 0.1103], ["Ga", 0.1667, 0.8333, 0.1103], ["Ga", 0.0, 0.0, 0.1103], ["Ga", 0.1667, 0.3333, 0.1103], ["Ga", 0.3333, 0.6667, 0.1103], ["Ga", 0.3333, 0.1667, 0.1103], ["Ga", 0.5, 0.5, 0.1103], ["Ga", 0.6667, 0.8333, 0.1103], ["Ga", 0.5, 0.0, 0.1103], ["Ga", 0.6667, 0.3333, 0.1103], ["Ga", 0.8333, 0.6667, 0.1103], ["Ga", 0.8333, 0.1667, 0.1103], ["N", 0.1667, 0.6667, 0.1239], ["N", 0.3333, 1.0, 0.1239], ["N", 0.1667, 0.1667, 0.1239], ["N", 0.3333, 0.5, 0.1239], ["N", 0.5, 0.8333, 0.1239], ["N", 0.5, 0.3333, 0.1239], ["N", 0.6667, 0.6667, 0.1239], ["N", 0.8333, 1.0, 0.1239], ["N", 0.6667, 0.1667, 0.1239], ["N", 0.8333, 0.5, 0.1239], ["N", 0.0, 0.8333, 0.1239], ["N", 1.0, 0.3333, 0.1239], ["Ga", 0.1667, 0.6667, 0.1655], ["Ga", 0.3333, 1.0, 0.1655], ["Ga", 0.1667, 0.1667, 0.1655], ["Ga", 0.3333, 0.5, 0.1655], ["Ga", 0.5, 0.8333, 0.1655], ["Ga", 0.5, 0.3333, 0.1655], ["Ga", 0.6667, 0.6667, 0.1655], ["Ga", 0.8333, 1.0, 0.1655], ["Ga", 0.6667, 0.1667, 0.1655], ["Ga", 0.8333, 0.5, 0.1655], ["Ga", 0.0, 0.8333, 0.1655], ["Ga", 1.0, 0.3333, 0.1655], ["N", 0.0, 0.5, 0.1791], ["N", 0.1667, 0.8333, 0.1791], ["N", 0.0, 0.0, 0.1791], ["N", 0.1667, 0.3333, 0.1791], ["N", 0.3333, 0.6667, 0.1791], ["N", 0.3333, 0.1667, 0.1791], ["N", 0.5, 0.5, 0.1791], ["N", 0.6667, 0.8333, 0.1791], ["N", 0.5, 0.0, 0.1791], ["N", 0.6667, 0.3333, 0.1791], ["N", 0.8333, 0.6667, 0.1791], ["N", 0.8333, 0.1667, 0.1791], ["Ga", 0.0, 0.5, 0.2206], ["Ga", 0.1667, 0.8333, 0.2206], ["Ga", 0.0, 0.0, 0.2206], ["Ga", 0.1667, 0.3333, 0.2206], ["Ga", 0.3333, 0.6667, 0.2206], ["Ga", 0.3333, 0.1667, 0.2206], ["Ga", 0.5, 0.5, 0.2206], ["Ga", 0.6667, 0.8333, 0.2206], ["Ga", 0.5, 0.0, 0.2206], ["Ga", 0.6667, 0.3333, 0.2206], ["Ga", 0.8333, 0.6667, 0.2206], ["Ga", 0.8333, 0.1667, 0.2206], ["N", 0.1667, 0.6667, 0.2342], ["N", 0.3333, 1.0, 0.2342], ["N", 0.1667, 0.1667, 0.2342], ["N", 0.3333, 0.5, 0.2342], ["N", 0.5, 0.8333, 0.2342], ["N", 0.5, 0.3333, 0.2342], ["N", 0.6667, 0.6667, 0.2342], ["N", 0.8333, 1.0, 0.2342], ["N", 0.6667, 0.1667, 0.2342], ["N", 0.8333, 0.5, 0.2342], ["N", 0.0, 0.8333, 0.2342], ["N", 1.0, 0.3333, 0.2342], ["H", 0.3333, 1.0, 0.2559], ["H", 0.1667, 0.1667, 0.2559], ["H", 0.3333, 0.5, 0.2559], ["H", 0.5, 0.8333, 0.2559], ["H", 0.6667, 0.6667, 0.2559], ["H", 0.6667, 0.1667, 0.2559], ["H", 0.8333, 0.5, 0.2559], ["H", 0.0, 0.8333, 0.2559], ["H", 1.0, 0.3333, 0.2559], ["O", 0.4603, 0.7974, 0.6828], ["O", 0.5146, 0.7088, 0.8793], ["O", 0.6736, 0.6484, 0.7172], ["O", 0.3234, 0.6599, 0.963], ["Si", 0.9912, 0.4859, 0.8499], ["O", 0.6597, 0.3308, 0.6325], ["O", 0.2258, 0.9019, 0.9018], ["O", 0.286, 0.931, 0.7719], ["N", 0.7601, 0.0171, 0.681], ["N", 0.8248, 0.6937, 0.767], ["N", 0.6926, 0.1536, 0.9229], ["Y", 0.1871, 0.1442, 0.8346], ["Si", 0.1312, 0.265, 0.9295], ["O", 0.4749, 0.8789, 0.916], ["Si", 0.7297, 0.0056, 0.6464], ["N", 0.2903, 0.1404, 0.6371], ["Si", 0.7253, 0.612, 0.937], ["Y", 0.0855, 0.3144, 0.7103], ["N", 0.166, 0.1785, 0.7323], ["Si", 0.4327, 0.3422, 0.9407], ["O", 0.6176, 0.4656, 0.761], ["Si", 0.6439, 0.4501, 0.6495], ["O", 0.4119, 0.186, 0.7922], ["O", 0.5006, 0.5408, 0.8335], ["Si", 0.0465, 0.3396, 0.8779], ["N", 0.6725, 0.0297, 0.7316], ["O", 0.1448, 0.4823, 0.8563], ["O", 0.0175, 0.5753, 0.6346], ["N", 0.8391, 0.5848, 0.9177], ["O", 0.0228, 0.9709, 0.7738], ["O", 0.7693, 0.8856, 0.7553], ["O", 0.3538, 0.8354, 0.8643], ["O", 0.2007, 0.3357, 0.6333], ["O", 0.6715, 0.9721, 0.8438], ["O", 0.8155, 0.7202, 0.9638], ["N", 0.2219, 0.6645, 0.9137], ["O", 0.7232, 0.8675, 0.6324], ["Si", 0.5879, 0.9922, 0.94], ["Y", 0.8918, 0.4122, 0.9236], ["Y", 0.2208, 0.0168, 0.9383], ["O", 0.3134, 0.3727, 0.9265], ["Si", 0.8223, 0.3689, 0.7323], ["O", 0.9397, 0.4242, 0.8188], ["O", 0.3266, 0.7259, 0.7531], ["Si", 0.6831, 0.7757, 0.8864], ["N", 0.8993, 0.3638, 0.8752], ["O", 0.544, 0.7819, 0.8055], ["N", 0.8769, 0.2929, 0.708], ["N", 0.4831, 0.438, 0.6394], ["Si", 0.4112, 0.9915, 0.8477], ["Y", 0.8547, 0.9263, 0.9399], ["O", 0.3435, 0.2178, 0.9642], ["O", 0.6952, 0.3343, 0.9605], ["O", 0.604, 0.1474, 0.6865], ["O", 0.0984, 0.2617, 0.9634], ["Y", 0.0442, 0.3544, 0.7888], ["Si", 0.7729, 0.039, 0.7576], ["Si", 0.419, 0.8424, 0.6542], ["Si", 0.5869, 0.2047, 0.9396], ["Si", 0.0872, 0.1349, 0.7645], ["Si", 0.5668, 0.257, 0.7019], ["Si", 0.3683, 0.0282, 0.7981], ["N", 0.0701, 0.3555, 0.913], ["O", 0.0922, 0.8438, 0.6351], ["N", 0.4863, 0.0494, 0.9584], ["Si", 0.3012, 0.5756, 0.7646], ["N", 0.4097, 0.2115, 0.7148], ["N", 0.0233, 0.193, 0.8619], ["O", 0.8368, 0.1511, 0.6314], ["Si", 0.4814, 0.252, 0.8793], ["O", 0.3298, 0.9225, 0.6568], ["O", 0.5607, 0.9716, 0.6362], ["N", 0.477, 0.983, 0.8149], ["O", 0.6318, 0.4024, 0.6828], ["N", 0.7945, 0.6158, 0.6395], ["Si", 0.9844, 0.0525, 0.883], ["Si", 0.9004, 0.8519, 0.7543], ["Si", 0.7338, 0.5804, 0.7386], ["O", 0.7261, 0.5499, 0.82], ["O", 0.8482, 0.5313, 0.7297], ["Si", 0.0705, 0.839, 0.7049], ["O", 0.3353, 0.2322, 0.8685], ["Y", 0.3974, 0.3076, 0.758], ["O", 0.0433, 0.5319, 0.9608], ["O", 0.2501, 0.2759, 0.6816], ["N", 0.6753, 0.9367, 0.9613], ["O", 0.7314, 0.0487, 0.7903], ["Si", 0.7303, 0.1277, 0.7012], ["O", 0.0481, 0.9744, 0.9657], ["O", 0.3411, 0.7125, 0.6329], ["O", 0.4314, 0.5491, 0.7611], ["O", 0.2782, 0.9952, 0.8302], ["O", 0.1601, 0.801, 0.7264], ["N", 0.1724, 0.2393, 0.7916], ["Y", 0.6182, 0.6397, 0.7891], ["Y", 0.7326, 0.1256, 0.875], ["Y", 0.3775, 0.6465, 0.838], ["N", 0.5544, 0.4977, 0.9554], ["Si", 0.6098, 0.948, 0.8125], ["O", 0.0326, 0.9571, 0.8648], ["Si", 0.2488, 0.1546, 0.7042], ["O", 0.6012, 0.4124, 0.8693], ["N", 0.1652, 0.9937, 0.6868], ["Si", 0.2098, 0.7766, 0.7573], ["Y", 0.4326, 0.6294, 0.9238], ["O", 0.2538, 0.5516, 0.7982], ["N", 0.0725, 0.0989, 0.9159], ["O", 0.9563, 0.8633, 0.7221], ["O", 0.0868, 0.668, 0.777], ["Si", 0.3168, 0.8232, 0.8991], ["Si", 0.6351, 0.5382, 0.8474], ["O", 0.167, 0.4517, 0.747], ["Y", 0.9699, 0.7457, 0.8823], ["N", 0.6704, 0.7132, 0.92], ["Si", 0.2251, 0.9833, 0.654], ["O", 0.6532, 0.286, 0.7318], ["O", 0.1864, 0.8075, 0.9613], ["Y", 0.6313, 0.8241, 0.708], ["O", 0.8743, 0.3654, 0.7645], ["N", 0.4882, 0.2553, 0.9183], ["O", 0.999, 0.7116, 0.6822], ["N", 0.8078, 0.949, 0.892], ["N", 0.5159, 0.1246, 0.8689], ["O", 0.0166, 0.6406, 0.8523], ["Si", 0.3138, 0.3034, 0.6481], ["O", 0.7376, 0.6916, 0.8648], ["Si", 0.9644, 0.6728, 0.649], ["Si", 0.1891, 0.668, 0.9484], ["Y", 0.874, 0.5391, 0.7883], ["O", 0.9457, 0.1553, 0.7572]]}, "definitions": "The barrier for holes is the channel's valence edge less the insulator's, and that for electrons is the insulator's conduction edge less the channel's. By our own rule, the glass's valence edge passes over one filled level for every 20 anions, which in oxides usually puts it 0.2 to 0.7 eV under the highest, and with nitrogen can put it further. Its conduction edge passes over up to as many empty levels that are spread over fewer than ten atoms.", "run_times": ["r²SCAN and HSE06 on the channel's crystal (4 atoms): 11 s on 16 vCPUs (Intel Xeon).", "melt, quench and vibrations of the glass with PET-MAD, 6 runs (115 atoms): 2,592 to 3,062 s each on 4 vCPUs (AMD EPYC).", "r²SCAN relaxation of the glass in the DFT code, 6 runs (115 atoms): 196 to 542 s each on 16 vCPUs (Intel Xeon).", "levels of the glass in the DFT code, once with HSE06 and twice with dielectric-dependent PBE0, 6 runs (115 atoms): 278 to 469 s each on 16 vCPUs (Intel Xeon).", "melt and quench of the insulator on the channel with PET-MAD, 10 runs (298 atoms): 813 to 1,959 s each on 16 vCPUs (AMD EPYC, Intel Xeon).", "r²SCAN relaxation of the stack in the DFT code, 10 runs (388 atoms): 328 to 979 s each on 16 vCPUs (Intel Xeon)."]}